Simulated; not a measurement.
{"formula": "SrCr4Se8", "space_group": "R-3m", "property": "magnetic ground state among collinear orders", "method": {"name": "r²SCAN+rVV10", "program": "dft", "known_error": "On metals of V to Ni other than oxides and halides in our tests, it told rightly whether a magnet has a net moment or is an antiferromagnet in 82 of 96, made strong magnets' net moments 14% too large on average, and gave moments to 13 of 22 that have no magnetic order. Its competing phases and elements may have used one too. Put on one zero, their energies agreed within 0.13 meV per atom in nine of ten, but about one magnetic run in fifty ended in another state."}, "notes": ["The moments are spins alone, and a site's is that within a sphere whose radius is about 0.4 of its atom's shortest bond.", "A label such as Cr1 counts that element's sites, in the structure's order.", "The polarisation is averaged over about 0.1 eV.", "Moments that are too large can reverse the polarisation's sign, as they do in iron.", "In our tests, without rVV10, r²SCAN made most magnetic metals' net moments too large, a few by over half. A weak moment can be several times too large, and even a large one may not be real.", "Without a U, r²SCAN+rVV10 can turn an insulating sulfide or selenide with moments into a metal, as r²SCAN did GaV₄S₈ in our tests, though most such metals had no gap in HSE06 either."], "caution": "Some of these results are doubtful; see the notes after them.", "values": {"magnetic_order": "ferromagnetic", "kind_of_order_is_decided_in_this_method": false, "net_moment_μB_per_formula_unit": 10.52, "magnetisation_T": 0.38, "site_moments_μB": {"Cr1": 2.77, "Cr2": 2.82, "Se1": -0.22, "Se2": -0.14}, "spin_polarisation_at_fermi_level_percent": 71, "list_of_orders": [{"order": "parallel spins", "energy_meV_per_magnetic_atom": 0}, {"order": "spins opposed in none of the Cr1–Cr2 pairs at 3.56 Å and all at 7.61 Å", "energy_meV_per_magnetic_atom": 2.8}, {"order": "spins opposed in 1/3 of the Cr1–Cr2 pairs at 3.56 Å and 1/6 at 7.61 Å", "energy_meV_per_magnetic_atom": 29}, {"order": "spins opposed in 1/3 of the Cr1–Cr2 pairs at 3.56 Å and 1/3 at 7.61 Å", "energy_meV_per_magnetic_atom": 30}, {"order": "spins opposed in all of the Cr1–Cr2 pairs at 3.56 Å and all at 7.61 Å", "energy_meV_per_magnetic_atom": 35}]}, "structure": {"cell": {"a": 7.122, "c": 21.967}, "sites": [["Sr", "3a", 0, 0, 0], ["Cr", "3b", 0, 0, 0.5], ["Cr", "9d", 0.5, 0, 0.5], ["Se", "6c", 0, 0, 0.2334], ["Se", "18h", 0.1642, 0.8358, 0.5656]], "relaxed_in": "r²SCAN+rVV10", "starting_structure": "a calculated one from the Alexandria database"}, "ground_state": {"method": "r²SCAN+rVV10", "program": "dft", "energy_above_hull_meV_per_atom": 42}, "notes_on_the_results": {"notes": ["By their coarse meshes of k-points, the list's energies can be several meV off.", "The magnetic order is undecided, since the lowest states are too close to rank with confidence. One of them has opposed spins and no net moment, and the values are for another.", "This is the lowest state found from 11 collinear starts. The list's distances and energies, per Cr, are from rougher runs with fewer k-points, on the structure relaxed from parallel spins. With the full k-points, and relaxed only where that promised a gain, the best other state lies 2.8 meV per Cr higher. The list leaves out further states, from +34 up."]}}